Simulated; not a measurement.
{"material": "amorphous Ge₃₂Se₆₈", "family": "selector and phase-change alloys", "design": {"base": "Se", "second": "Ge", "second_percent": 32, "third": null, "third_percent": 0, "fourth": null, "fourth_percent": 0}, "nominal_atomic_percent": {"Ge": 32.0, "Se": 68.0}, "method": "One cell of this glass, which learned potentials quenched from the melt and DFT then relaxed. One cell's values scatter about the glass's. The melts were cooled under a load, which was chosen to bring six trial glasses near their measured densities. So fast a quench leaves more disorder than a real glass has, and the composition may really crystallise or unmix. VASP then calculated the cells in r²SCAN+rVV10 at one k-point, without spin. A cell counts as relaxed if no force is over 0.15 eV/Å. A learned potential proposes how the ions follow a strain or a field, and directions in which it slides are pinned. That can leave one cell's modulus a fifth too high. The moduli are Voigt's averages, an upper bound. Neighbours are counted within 0.4 Å of the sum of their covalent radii but not across four-membered rings, and their means are over the atoms. The mean bond length averages each kind of bond's median. The formation energy is from the elements' crystals and molecules, whose runs had their own cutoff and k-meshes, with no correction. The electrons' responses are plain r²SCAN's. The spectrum is of independent electrons on a finer mesh, with the empty bands raised by HSE06's shift. Tauc's line is fitted where α is 100,000 to 400,000 per cm. The index is at 1550 nm, from that spectrum alone. The index leaves out the defects' absorption, below the Tauc gap or under 0.25 eV in r²SCAN. A nearly gapless cell's index can be a fifth from the others'.", "check_against_measurements": {"summary": "Against measurements on chalcogenide films and glasses, this method's mean error, and its root-mean-square error in a change, were: density 3% low and 4% (32 cases, and 1 with no value); Young's modulus 14% low and 20% (32 cases); index 7% high and 11% (18 cases); dielectric constant κ 4% high and 24% (8 cases, and 2 with no value); Tauc gap 22% low and 29% (27 cases). Over amorphous materials of all sorts, they were 1% high and 2% for 50 bond lengths, and 1% high and 13% for 53 coordination numbers. Between like materials the Tauc gap did no better than predicting no change. There were too few cases to judge dielectric constant κ. No formation energy or thermal conductivity was compared.", "properties": {"density": {"bar": "met", "least_change_taken_as_resolved": "10%"}, "Young's modulus": {"bar": "missed, with an error in a change of 20%, against a bar of 13% and 44% for predicting no change", "least_change_taken_as_resolved": "22%"}, "refractive index": {"bar": "missed, with an error in a change of 11%, against a bar of 3.5% and 22% for predicting no change", "least_change_taken_as_resolved": "13%"}, "mean bond length": {"bar": "missed, with an error in a change of 2.7% among films, against a bar of 2% and 22% for predicting no change", "least_change_taken_as_resolved": "4%"}, "mean coordination number": {"bar": "missed, with an error in a change of 13% (15% among films), against a bar of 10% and 69% for predicting no change", "least_change_taken_as_resolved": "17%"}}, "failed": {"Tauc gap, between like materials": "an error in a change of 29%, against a bar of 9% and 24% for predicting no change"}}, "atoms_in_the_cell": {"Ge": 32, "Se": 68}, "density_g_per_cm3": 4.103, "youngs_modulus_gpa": 14.981, "mean_coordination": 2.64, "mean_bond_length_angstrom": 2.381, "formation_energy_ev_per_atom": -0.181, "static_dielectric_constant": 8.242, "refractive_index": 2.491, "tauc_gap_ev": 1.324, "bulk_modulus_gpa": 9.576, "shear_modulus_gpa": 6.044, "electronic_dielectric_constant": 6.003, "hse06_gap_between_levels_at_gamma_ev": 1.022, "failures": [], "structure_from_the_learned_potential": {"cubic_cell_side_angstrom": 14.494, "positions_angstrom": {"Ge": [[6.704, 6.844, 8.709], [13.915, 2.918, 10.907], [2.798, 13.377, 4.253], [9.945, 0.6, 3.537], [4.007, 5.116, 1.94], [13.924, 13.375, 5.415], [0.358, 8.377, 13.316], [2.986, 7.413, 9.068], [2.609, 2.908, 4.075], [12.599, 10.219, 10.287], [7.439, 0.023, 6.384], [7.725, 1.406, 13.016], [6.46, 6.031, 4.982], [6.612, 10.882, 1.461], [10.628, 13.369, 6.447], [2.925, 1.987, 11.29], [1.279, 6.434, 5.788], [0.323, 13.396, 2.051], [9.372, 8.207, 10.742], [4.618, 14.152, 12.063], [13.185, 6.947, 4.199], [4.638, 12.241, 7.022], [4.301, 11.041, 9.763], [10.539, 2.01, 11.012], [5.552, 8.017, 1.858], [8.185, 3.107, 6.005], [9.966, 5.938, 4.234], [13.688, 11.415, 0.106], [8.496, 13.25, 1.148], [11.725, 8.576, 13.416], [1.776, 5.306, 11.991], [13.092, 12.636, 8.69]], "Se": [[8.816, 0.313, 11.206], [4.419, 6.867, 3.775], [4.541, 11.784, 4.701], [6.025, 4.055, 6.21], [13.492, 6.077, 6.391], [5.832, 0.45, 13.985], [7.017, 8.448, 10.486], [10.099, 6.767, 8.997], [13.591, 12.266, 10.979], [7.727, 3.724, 12.695], [5.491, 6.115, 0.381], [2.363, 7.152, 13.39], [14.393, 4.178, 12.865], [10.836, 13.384, 8.771], [10.157, 2.221, 1.767], [8.35, 5.217, 9.222], [10.344, 12.945, 2.61], [8.086, 11.459, 14.157], [11.837, 5.442, 2.857], [12.561, 4.347, 9.607], [14.264, 14.359, 7.554], [3.34, 9.092, 10.717], [7.027, 7.805, 6.453], [4.94, 1.21, 10.323], [2.363, 8.249, 6.939], [2.681, 13.683, 1.924], [9.634, 0.74, 14.463], [1.764, 4.958, 1.198], [7.906, 5.526, 3.131], [11.501, 10.87, 13.869], [13.281, 7.583, 0.423], [4.48, 9.935, 0.954], [13.814, 13.772, 14.443], [12.063, 11.913, 5.327], [10.178, 8.099, 5.245], [12.614, 1.103, 11.717], [5.27, 11.908, 11.79], [1.313, 2.291, 9.613], [2.66, 0.977, 5.462], [14.237, 11.102, 2.373], [2.379, 0.132, 12.683], [6.019, 10.712, 8.154], [1.129, 6.127, 9.835], [1.045, 10.595, 13.33], [1.208, 11.869, 5.158], [7.647, 1.299, 4.253], [11.097, 1.046, 5.532], [6.566, 13.014, 2.563], [8.482, 12.474, 5.998], [3.703, 3.999, 12.28], [4.644, 3.041, 2.782], [13.157, 8.134, 11.432], [0.831, 3.186, 2.545], [13.255, 10.316, 8.03], [10.167, 4.366, 5.998], [10.084, 3.785, 12.573], [5.332, 14.476, 7.287], [7.578, 8.985, 2.565], [10.989, 2.773, 8.8], [9.664, 7.523, 13.056], [2.74, 12.249, 8.458], [13.793, 0.393, 3.579], [2.732, 4.511, 5.916], [4.652, 5.728, 9.011], [11.948, 8.925, 3.924], [8.295, 1.668, 7.89], [10.198, 10.387, 10.399], [0.934, 7.405, 3.645]]}}, "structure_relaxed_by_dft": {"cubic_cell_side_angstrom": 14.603, "positions_angstrom": {"Ge": [[6.857, 7.117, 8.703], [14.099, 2.871, 10.802], [2.515, 13.582, 4.568], [9.704, 0.305, 3.381], [4.314, 4.705, 2.327], [13.671, 13.327, 5.419], [0.282, 8.374, 13.316], [3.067, 7.715, 9.02], [2.505, 2.923, 4.493], [12.622, 10.248, 10.349], [7.341, 0.291, 6.205], [8.214, 1.309, 13.288], [6.766, 6.046, 5.209], [6.79, 10.398, 1.036], [10.37, 13.474, 6.453], [3.073, 2.112, 11.183], [1.458, 6.584, 5.832], [0.247, 13.457, 2.127], [9.368, 8.414, 10.897], [4.723, 14.476, 12.339], [13.48, 7.044, 4.232], [4.479, 13.061, 7.375], [4.134, 11.533, 10.015], [10.703, 1.946, 10.958], [5.936, 7.456, 1.638], [8.724, 3.238, 5.653], [10.351, 6.065, 4.62], [13.772, 11.416, 0.123], [7.94, 13.332, 1.263], [11.722, 8.629, 13.552], [1.83, 5.422, 11.768], [12.862, 12.7, 8.732]], "Se": [[9.048, 0.26, 11.299], [4.738, 6.735, 3.735], [4.375, 12.244, 5.161], [6.483, 4.184, 6.514], [13.791, 6.337, 6.487], [6.133, 0.508, 14.18], [7.052, 8.776, 10.445], [10.195, 6.957, 9.218], [13.588, 12.329, 10.979], [7.999, 3.608, 12.76], [5.837, 5.272, 0.631], [2.301, 7.179, 13.3], [0.038, 4.209, 12.698], [10.639, 13.514, 8.796], [10.268, 2.053, 1.814], [8.405, 5.475, 9.462], [10.069, 12.772, 2.589], [8.117, 11.508, 14.08], [12.082, 5.482, 3.079], [12.664, 4.228, 9.51], [14.025, 14.387, 7.532], [3.307, 9.395, 10.707], [7.266, 8.013, 6.482], [5.08, 1.135, 10.368], [2.508, 8.498, 6.858], [2.575, 13.933, 2.238], [10.218, 0.774, 14.471], [2.192, 4.607, 1.297], [8.314, 5.55, 3.453], [11.523, 10.905, 14.119], [13.357, 7.58, 0.359], [4.871, 9.064, 0.32], [14.013, 13.771, 14.536], [11.807, 11.871, 5.451], [10.567, 8.345, 5.333], [12.838, 1.082, 11.688], [4.851, 12.103, 12.227], [1.413, 2.293, 9.507], [1.94, 1.008, 5.803], [14.454, 11.109, 2.367], [2.509, 0.588, 12.906], [6.002, 11.667, 8.556], [1.176, 6.368, 9.671], [0.939, 10.602, 13.329], [0.95, 11.917, 5.248], [7.396, 0.836, 3.864], [10.893, 0.937, 5.371], [6.171, 12.062, 2.5], [8.173, 12.662, 6.181], [3.852, 4.231, 11.923], [4.648, 2.698, 3.486], [13.127, 8.125, 11.524], [0.875, 3.343, 2.821], [12.981, 10.387, 8.016], [10.462, 4.844, 6.586], [10.261, 3.94, 12.227], [5.143, 0.689, 6.968], [7.932, 8.549, 2.137], [11.126, 2.6, 8.698], [9.63, 7.619, 13.195], [2.585, 12.88, 8.822], [13.513, 0.191, 3.567], [2.859, 4.66, 6.146], [4.756, 6.052, 8.928], [12.304, 9.07, 3.921], [8.396, 1.788, 7.72], [10.276, 10.573, 10.709], [1.14, 7.324, 3.587]]}}, "run_times": ["melt and quench on a learned NEP in LAMMPS, and an anneal on PET-MAD-S 1.6, 6 runs (100 atoms): 703 to 922 s each on 4 vCPUs (Intel Xeon).", "r²SCAN+rVV10 relaxation in VASP, 6 runs (100 atoms): 355 to 1,779 s each on 16 vCPUs (AMD EPYC, Intel Xeon).", "r²SCAN response to a field in VASP, 4 runs (100 atoms): 1,090 to 2,233 s each on 16 vCPUs (AMD EPYC, Intel Xeon).", "r²SCAN+rVV10 force constants in VASP, 4 runs (100 atoms): 424 to 701 s each on 16 vCPUs (AMD EPYC, Intel Xeon).", "r²SCAN+rVV10 elastic constants in VASP, 6 runs (100 atoms): 598 to 1,187 s each on 16 vCPUs (AMD EPYC, Intel Xeon).", "HSE06 levels in VASP, 4 runs (100 atoms): 159 to 283 s each on 16 vCPUs (AMD EPYC, Intel Xeon).", "r²SCAN optical spectrum in VASP, 4 runs (100 atoms): 436 to 588 s each on 16 vCPUs (AMD EPYC, Intel Xeon)."]}